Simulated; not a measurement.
{"material": "amorphous Si₆₁Al₃₉ oxynitride with 26% N", "nominal_atomic_percent": {"Al": 15.02, "N": 15.99, "O": 45.51, "Si": 23.49}, "how_its_cells_were_made": "The learned potential PET-MAD-S 1.6 cooled 6 melts of about 100 atoms (starting temperature 3900 to 4200 K) at 86 to 92 K/ps, with its pressure corrected to DFT's, to 45% of their starting temperature, and then to 300 K in a few ps. VASP, in r²SCAN+rVV10 without spin, then relaxed each glass's atoms and volume at 0 K. Springs kept the hot anions from pairing. So fast a quench leaves more disorder than a real glass has, and the composition may really crystallise or unmix.", "cell": "Number 1 of 6. One cell's values scatter about the glass's.", "atoms_in_the_cell": {"Al": 16, "N": 16, "O": 46, "Si": 23}, "structure": {"method": "A learned potential's quench, last relaxed in r²SCAN+rVV10 by our DFT code.", "cubic_cell_side_angstrom": 10.553, "positions_angstrom": {"Al": [[6.02, 1.33, 5.63], [1.42, 9.02, 5.45], [7.99, 9.99, 3.14], [1.79, 10.21, 0.15], [6.92, 3.26, 0.08], [3.65, 6.73, 4.47], [3.63, 0.9, 4.58], [9.61, 5.49, 0.4], [6.71, 7.03, 4.35], [7.97, 4.72, 5.21], [1.8, 7.7, 2.59], [10.24, 5.24, 3.47], [5.2, 3.85, 4.98], [6.74, 3.07, 7.76], [0.84, 1.41, 4.29], [6.23, 8.11, 1.02]], "N": [[8.63, 4.73, 9.64], [7.55, 1.27, 6.92], [9.74, 6.11, 7.43], [4.46, 8.54, 1.1], [5.21, 2.2, 4.15], [2.14, 7.01, 8.35], [4.79, 0.03, 5.71], [7.99, 2.38, 9.19], [1.68, 4.81, 6.4], [0.28, 1.77, 2.55], [6.2, 1.73, 1.11], [9.86, 9.74, 3.0], [4.46, 5.83, 0.08], [3.13, 0.75, 0.64], [8.56, 8.51, 7.67], [10.24, 8.16, 5.33]], "O": [[8.01, 8.27, 3.74], [3.7, 4.73, 4.58], [0.06, 7.06, 2.92], [6.91, 9.65, 1.7], [7.24, 0.05, 9.69], [0.16, 10.52, 0.43], [2.5, 9.51, 9.3], [8.57, 0.81, 1.53], [0.81, 9.22, 7.35], [1.87, 3.33, 1.01], [5.17, 7.93, 4.83], [0.06, 8.23, 9.58], [7.92, 6.7, 5.66], [2.28, 2.46, 4.78], [2.15, 9.39, 1.93], [2.06, 7.29, 0.62], [8.41, 5.45, 3.45], [6.36, 6.83, 2.44], [7.77, 4.36, 7.07], [7.91, 2.96, 4.89], [7.04, 4.33, 1.45], [10.28, 3.48, 7.82], [3.12, 8.94, 6.64], [2.24, 7.89, 4.34], [4.38, 0.3, 2.85], [9.84, 4.68, 5.26], [3.32, 6.66, 2.6], [3.81, 4.85, 8.12], [3.74, 3.12, 9.92], [6.26, 5.22, 4.71], [3.68, 6.58, 6.22], [10.07, 1.35, 5.41], [6.8, 8.17, 9.96], [1.93, 0.04, 4.69], [4.06, 2.91, 1.99], [5.5, 2.94, 6.51], [1.3, 4.65, 3.67], [7.59, 0.5, 4.48], [8.5, 6.59, 1.13], [9.61, 0.18, 8.57], [0.53, 5.62, 10.11], [5.77, 8.63, 7.42], [5.95, 3.89, 9.24], [10.25, 2.7, 10.49], [6.99, 6.44, 8.18], [10.11, 4.43, 1.81]], "Si": [[8.49, 1.56, 5.43], [3.19, 2.45, 0.71], [2.28, 8.67, 8.0], [2.21, 4.12, 4.86], [4.44, 4.56, 9.57], [3.73, 6.95, 0.99], [3.69, 9.98, 1.62], [10.14, 0.38, 1.85], [0.01, 4.74, 6.76], [6.98, 8.04, 8.38], [1.19, 7.0, 9.77], [0.37, 3.03, 1.41], [8.27, 5.49, 8.17], [9.98, 9.17, 8.37], [4.79, 8.99, 6.16], [5.18, 1.87, 2.49], [7.18, 0.44, 0.72], [2.83, 5.79, 7.3], [8.1, 0.83, 8.5], [9.45, 3.29, 9.23], [9.7, 8.24, 3.73], [7.52, 5.7, 2.07], [9.17, 7.42, 6.43]]}}, "density": {"method": "The volume that VASP's r²SCAN+rVV10 gave after the learned potential's quench.", "known_error": "It was 4% from the measured density (root mean square) in 45 oxide glasses and dense films.", "g_per_cm3": 2.88}, "thermal_conductivity": {"method": "Calculated by the harmonic theory of Allen and Feldman, in r²SCAN+rVV10 without spin, by our plane-wave PAW DFT code. That relaxed the cell's atoms again at its volume, to 0.003 eV/Å, and found its force constants by perturbation theory, at 500 eV and Γ. They were interpolated to 4×4×4 wavevectors, with the long-ranged forces of the Born charges. A mode's diffusivity sums its couplings to the others by the heat flux, and we gave that sum's delta function a Gaussian's standard deviation of 1.6 meV, which is four spacings of the lower half of the modes. The modes have Bose–Einstein statistics, and the structure is frozen at every temperature. Anharmonicity, the long free paths of sound waves, any electrons' heat and a film's interfaces are left out.", "known_error": "It usually reads low, and it failed its check on films. For about 55 bulk oxide glasses at room temperature, it gave a median 0.8 of the measured value, and 0.65 to 1.1 for eight in ten. About a quarter of those were measured as diffusivities, which we multiplied by our own heat capacities. For 19 oxide and nitride films the median was 0.8 too, but that range was 0.5 to 1.6, and it predicted the changes between one laboratory's films no better than assuming none. In–Zn and In–Ga–Zn oxides read 0.45 to 0.75, and no oxide of Hf or Zr could be checked. Other temperatures are nearly unchecked, and the cold values can be much lower still, as Si₃N₄'s was at 100 K.", "cautions": ["Some of these results are doubtful; see the notes after them."], "at_300_k_w_per_m_k": 1.25, "along_x_y_and_z_at_300_k_w_per_m_k": [1.25, 1.23, 1.28], "by_temperature_w_per_m_k": {"100 K": 0.509, "150 K": 0.785, "200 K": 0.991, "250 K": 1.14, "300 K": 1.25, "400 K": 1.4, "500 K": 1.49, "600 K": 1.55}, "notes_on_the_results": {"cautions": ["In this cell, halving or doubling the Gaussian changes the value at 100 K by 11%."]}}, "dielectric_response": {"method": "Perturbation theory in r²SCAN+rVV10 by our DFT code, on a shifted 2×2×2 mesh, with the ions' part from the harmonic modes at Γ. One soft mode can dominate that part in a cell.", "known_error": "These weren't themselves checked against measurements. In 356 oxide cells both constants were a median 2% above those of a method in VASP, whose static constant erred by about 25% against measured oxides. That one was 1.6 to 1.8 times too high for five of nine films with much La or Zr, and only 0.4 to 0.6 of the four highest measured constants, those of Nb₂O₅, SrTa₂O₆, LaLuO₃ and a bismuth borate.", "electronic_dielectric_constant": 2.92, "static_dielectric_constant": 7.09, "mean_born_charges_e": {"Al": 2.87, "N": -2.15, "O": -1.85, "Si": 3.2}}, "run_times": ["r²SCAN+rVV10 relaxation, perturbation theory with a field and Allen–Feldman sums in our DFT code (101 atoms): 384 s on 16 vCPUs (AMD EPYC)."]}